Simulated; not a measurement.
{"material": "amorphous Si₇₈P₂₂ oxide", "family": "silicate glasses and oxynitrides", "design": {"base": "Si", "second": "P", "second_percent": 22, "third": null, "third_percent": 0, "fourth": null, "fourth_percent": 0, "nitrogen": 0}, "nominal_atomic_percent": {"O": 67.85, "P": 7.07, "Si": 25.08}, "method": "The learned potential PET-MAD-S 1.6 cooled 6 melts of about 100 atoms (starting temperature 4400 to 4500 K) at 96 to 99 K/ps, with its pressure corrected to DFT's, to 45% of their starting temperature, and then to 300 K in a few ps. r²SCAN+rVV10 then relaxed each glass's atoms and volume at 0 K. Springs kept the hot anions from pairing. So fast a quench leaves more disorder than a real glass has, and the composition may really crystallise or unmix. VASP then calculated the cells in r²SCAN+rVV10 at one k-point, without spin. A cell counts as relaxed if no force is over 0.15 eV/Å. A learned potential proposes how the ions follow a strain or a field, and directions in which it slides are pinned. That can leave one cell's modulus a fifth too high. The moduli are Voigt's averages, an upper bound. Neighbours are counted within 1.32 times the cation's usual distance to its three nearest anions, and their means are over the cations. The mean bond length averages each kind of bond's median. The formation energy is from the elements' crystals and molecules, whose runs had their own cutoff and k-meshes, with no correction. The electrons' responses are plain r²SCAN's. The spectrum is of independent electrons on a finer mesh, with the empty bands raised by HSE06's shift. Tauc's line is fitted where α is 30,000 to 200,000 per cm, and no gap is given where it ends well below the cells' lowest transitions. The index is at 633 nm, from ε∞ in a finite field, with that spectrum's dispersion.", "check_against_measurements": {"summary": "Against measurements on dense films and bulk glasses of oxides and oxynitrides, this method's mean error, and its root-mean-square error in a change, were: density 1% low and 5% (45 cases); Young's modulus 18% low and 21% (29 cases); index 1% high and 3% (34 cases); dielectric constant κ 3% low and 37% (76 cases); Tauc gap 13% low and 23% (31 cases, and 1 with no value). Over amorphous materials of all sorts, they were 1% high and 2% for 50 bond lengths, and 1% high and 13% for 53 coordination numbers. No formation energy or thermal conductivity was compared.", "properties": {"density": {"bar": "met", "least_change_taken_as_resolved": "12%"}, "Young's modulus": {"bar": "missed, with an error in a change of 21% (23% among films), against a bar of 11% and 64% for predicting no change", "least_change_taken_as_resolved": "26%"}, "refractive index": {"bar": "missed, with an error in a change of 4.1% among films, against a bar of 3.5% and 19% for predicting no change", "least_change_taken_as_resolved": "7%"}, "dielectric constant κ": {"bar": "missed, with an error in a change of 37% (45% among films), against a bar of 15% and 90% for predicting no change", "least_change_taken_as_resolved": "45%"}, "Tauc gap": {"bar": "missed, with an error in a change of 23%, against a bar of 9% and 39% for predicting no change", "least_change_taken_as_resolved": "26%"}, "mean bond length": {"bar": "missed, with an error in a change of 2.7% among films, against a bar of 2% and 22% for predicting no change", "least_change_taken_as_resolved": "4%"}, "mean coordination number": {"bar": "missed, with an error in a change of 13% (15% among films), against a bar of 10% and 69% for predicting no change", "least_change_taken_as_resolved": "17%"}}}, "density_g_per_cm3": {"mean": 2.326, "standard_error": 0.035, "cells": 6}, "youngs_modulus_gpa": {"mean": 61.251, "standard_error": 2.245, "cells": 6}, "refractive_index": {"mean": 1.479, "standard_error": 0.01, "cells": 4}, "static_dielectric_constant": {"mean": 4.024, "standard_error": 0.135, "cells": 4}, "tauc_gap_ev": {"mean": 7.889, "standard_error": 0.054, "cells": 4}, "mean_coordination": {"mean": 4.031, "standard_error": 0.011, "cells": 6}, "mean_bond_length_angstrom": {"mean": 1.603, "standard_error": 0.002, "cells": 6}, "formation_energy_ev_per_atom": {"mean": -2.797, "standard_error": 0.009, "cells": 6}, "reuss_lower_bound_on_youngs_modulus_gpa": 52.639, "neighbours": {"O": {"P": {"number": 0.415, "median_distance_angstrom": 1.55}, "Si": {"number": 1.496, "median_distance_angstrom": 1.618}}, "P": {"O": {"number": 4.024, "median_distance_angstrom": 1.55}}, "Si": {"O": {"number": 4.033, "median_distance_angstrom": 1.618}}}, "spectrum": {"note": "Near and below the gap it includes the defect states that so fast a quench leaves.", "photon_energy_ev": [6.9, 7.4, 7.9, 8.4, 8.9, 9.4, 9.9, 10.4, 10.9], "epsilon_2": [0.006, 0.021, 0.05, 0.096, 0.195, 0.428, 0.819, 1.116, 1.539]}, "notes_on_the_results": {"remarks": ["HSE06's highest filled and lowest empty levels at Γ, which may be a defect's, lie 6.43, 5.73, 6.47, 5.75 eV apart in the cells. It puts the six levels on each side of the gap 1.14 eV further apart, on average, than r²SCAN does.", "Tauc's line is fitted to the cells' mean r²SCAN spectrum of independent electrons, raised by that much, where α is 30,000 to 200,000 cm⁻¹. α first reaches 10,000 cm⁻¹ at 7.75 eV and 100,000 cm⁻¹ at 9.35 eV.", "The cells' own indices are 1.491, 1.448, 1.490, 1.486, and those cells' mean density is 2.304 g/cm³."]}, "run_times": ["melt and quench on the learned potential PET-MAD-S 1.6, 6 runs (96 to 103 atoms): 3,250 to 7,016 s each on 4 vCPUs (AMD EPYC, Intel Xeon).", "r²SCAN+rVV10 relaxation in VASP, 6 runs (96 to 103 atoms): 324 to 518 s each on 16 vCPUs (AMD EPYC, Intel Xeon).", "r²SCAN response to a field in VASP, 4 runs (96 to 103 atoms): 623 to 1,949 s each on 16 vCPUs (AMD EPYC, Intel Xeon).", "r²SCAN response to a field in VASP (again, by damped steps, as the Born charges had missed their sum rule), 3 runs (99 to 103 atoms): 948 to 2,749 s each on 16 vCPUs (AMD EPYC, Intel Xeon).", "r²SCAN+rVV10 force constants in VASP, 4 runs (96 to 103 atoms): 485 to 705 s each on 16 vCPUs (AMD EPYC, Intel Xeon).", "r²SCAN+rVV10 elastic constants in VASP, 6 runs (96 to 103 atoms): 597 to 1,178 s each on 16 vCPUs (AMD EPYC).", "HSE06 levels in VASP, 4 runs (96 to 103 atoms): 113 to 207 s each on 16 vCPUs (AMD EPYC, Intel Xeon).", "r²SCAN optical spectrum in VASP, 4 runs (96 to 103 atoms): 426 to 812 s each on 16 vCPUs (AMD EPYC, Intel Xeon)."]}